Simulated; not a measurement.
{"property": "adsorption energy", "adsorbate": "MgCp2", "adsorbate_name": "bis(cyclopentadienyl)magnesium", "adsorbate_formula": "C10H10Mg", "surface": "a free monolayer of WS₂", "series": ["Adsorption of the compounds MCp2 on a free monolayer of WS₂, changing the central atom M", "Adsorption of MgCp2 on layered materials, changing the material"], "definition": "The energy of the slab with one adsorbate, less those of the relaxed clean slab and the free adsorbate, so that a negative one means binding. It has no zero-point, thermal or spin–orbit term.", "method": "Plane-wave PAW DFT, with a dipole correction and Gaussian smearing of 0.01 eV, extrapolated to none. r²SCAN+rVV10 relaxed the slabs at a cutoff of 570 eV with a shifted 2×2 mesh. rev-vdW-DF2, RPBE-D3, HSE06-D3 and ωB97M-V are self-consistent single points on those structures, at 510 eV (570 for ωB97M-V). D3 is the dftd3 library's, with zero damping for RPBE and Becke–Johnson damping for HSE06. The free adsorbate is in a box, at Γ, relaxed from a conformer that the learned potential OrbMol chose. The DFT code's cutoffs are the middle of a smooth edge, and its single points have its search for lower electronic states. The slab's runs have no spin, and that with the adsorbate was tested for a magnetic state.", "slab": "The sheet has the bulk crystal's lattice, and one atom is held so that it can't drift. Its cell has 32 S and 16 W, and one adsorbate on one side, which is 0.72 per nm².", "search": "The learned potential PET-MAD with D3 and another learned potential proposed poses from 240 starts and 48 further moves. DFT took a few steps in 14 trials, and went on to relax 3. The search was for the whole molecule, and didn't look for its reactions, whose products may lie much lower. A further search with PET-MAD, from 80 more starts, let the molecule's ligands slip on its metal, and DFT's trials include its best whole poses. Starts were put in contact, so a barrier may lie between the gas and a structure here.", "known_errors": "Against 9 measured energies of hydrocarbons, N₂ and CO on graphite or graphene, r²SCAN+rVV10 passed our check. It missed them by 0.01 eV on average (3% of their mean), and changes between like cases by 0.02 eV (7%). The other methods' errors in the energies were 6% in rev-vdW-DF2 and 6% in RPBE-D3. None of those adsorbates had Mg, so this case counts as unchecked. In 76 adsorptions of molecules on silicon and, less often, its oxide and nitride, mostly weak ones, the mean differences from our values corrected to CCSD(T) were 8% (0.05 eV) for r²SCAN+rVV10, 10% for rev-vdW-DF2, 12% for ωB97M-V, 15% for RPBE-D3 and 17% for HSE06-D3. In 70 random cases, two searches that were at least as thorough as this one differed by over 0.05 eV in five (by up to 1.2 eV, or about 50%), and in a sixth only one of them found a minimum with the molecule whole. So a lower structure is missed in a few per cent or more. In 25 cases, 1.3 to 2 times the area moved the energy by 0.02 eV on average (1%), and 0.19 at most. In 27 cases on nine crystalline faces, a slab half as thick again moved it by 0.01 eV on average (1%) and 0.08 at most, but on rutile TiO₂(110) the thickness moved it by up to 0.3 eV (12%).", "adsorption_energy_eV": {"r²SCAN+rVV10": -0.51, "rev-vdW-DF2": -0.49, "RPBE-D3": -0.5, "HSE06-D3": -0.69, "ωB97M-V": -0.62}, "agreement": "The 5 functionals agree on the sign. They span 0.20 eV, or 39% of r²SCAN+rVV10's value.", "log10_of_the_desorption_rate_per_s": {"about": "Only an estimate, which takes the binding energy for the barrier. Its prefactor of 1e16 per second is assumed, and could be off by two or three powers of ten. Each 0.1 eV of error in the energy is about another, and r²SCAN+rVV10 mostly binds too strongly, so the true rate is probably higher, and may lie outside the range. A reaction may come first.", "150 °C": {"r²SCAN+rVV10": 10, "range_over_the_functionals": [8, 10]}, "300 °C": {"r²SCAN+rVV10": 12, "range_over_the_functionals": [10, 12]}}, "in_r²SCAN+rVV10": {"geometry": {"about": "A bond here is a distance within 0.4 Å of the sum of two covalent radii, or 0.3 Å with H.", "binding": "No atom of it is within bonding distance of the surface, and it has no ordinary hydrogen bond.", "pair_that_comes_nearest_to_a_bond_ang": {"adsorbate C to surface S": 3.32}, "height_of_its_lowest_C_over_the_outermost_S_ang": 3.03, "largest_move_in_the_slab_but_for_H_ang": {"S": 0.01}, "shortest_distance_to_its_periodic_images_ang": 8.35}, "parts_of_the_energy_eV": {"straining_the_slab": 0.0, "straining_the_adsorbate": 0.0, "joining_the_two_in_those_shapes": -0.51}, "rVV10's_term_within_the_whole_eV": -0.36, "bader_charges_e": {"net_on_the_adsorbate's_atoms": 0.04}, "dipole_of_the_free_adsorbate_debye": 0.0, "shift_of_the_vacuum_level_on_adsorption_eV": -0.2, "other_relaxed_structures": [{"binding": "No atom of it is within bonding distance of the surface, and it has no ordinary hydrogen bond.", "energy_from_the_same_zero_eV": -0.44}], "structure": {"about": "In Å, from the slab's nearest atom, with z along the outward normal.", "cell_ang": [[12.682, 0.0, 0.0], [-6.341, 10.983, 0.0], [0.0, 0.0, 24.0]], "adsorbate": ["Mg 1.40 -2.93 5.08", "C 1.37 -1.80 7.11", "C 2.46 -2.71 7.13", "C 1.93 -4.03 7.06", "C 0.51 -3.92 6.98", "C 0.17 -2.55 7.01", "H 1.44 -0.72 7.16", "H 3.50 -2.45 7.22", "H 2.50 -4.94 7.07", "H -0.18 -4.75 6.92", "H -0.83 -2.14 6.98", "C 2.67 -3.06 3.13", "C 1.66 -4.05 3.05", "C 0.40 -3.39 3.03", "C 0.64 -1.99 3.09", "C 2.04 -1.79 3.16", "H 3.74 -3.25 3.15", "H 1.81 -5.12 3.01", "H -0.56 -3.87 2.96", "H -0.11 -1.22 3.08", "H 2.55 -0.83 3.20"], "nearest_atoms_of_the_slab": ["S 0.00 0.00 0.00", "S 3.17 -5.49 0.00", "S 1.58 -2.74 -0.01", "S -1.58 -2.74 0.00", "S 4.75 -2.74 0.00", "S 3.17 0.00 0.00", "S 0.00 -5.49 0.00", "S -3.17 -5.49 0.00", "S 1.58 -8.23 0.00", "S -3.17 0.00 0.00"]}}, "orbital_levels_from_the_vacuum_eV": {"about": "A thin slab's edges differ from a thick crystal's, and may be those of either face. An empty level within 1.2 eV of the vacuum is left out.", "r²SCAN+rVV10": {"clean_slab_over_the_whole_zone": {"highest_filled": -5.95, "lowest_empty": -3.98}, "free_adsorbate": {"highest_filled": -5.53}, "clean_slab_on_the_mesh": {"highest_filled": -6.01, "lowest_empty": -3.9}, "with_the_adsorbate_on_the_mesh": {"highest_filled": -5.76, "lowest_empty": -3.7, "shares_of_those_on_the_adsorbate": [0.73, 0.0]}}, "HSE06": {"clean_slab_over_the_whole_zone": {"highest_filled": -6.12, "lowest_empty": -3.79}, "free_adsorbate": {"highest_filled": -5.96}, "clean_slab_on_the_mesh": {"highest_filled": -6.19, "lowest_empty": -3.69}, "with_the_adsorbate_on_the_mesh": {"highest_filled": -6.01, "lowest_empty": -3.52, "shares_of_those_on_the_adsorbate": [0.04, 0.0]}}}, "runs_below": "They are those on the slab with its adsorbate, and any that ran out of memory. The references' had like inputs, and are left out with their warnings. The first steps were stopped after six on purpose, which the DFT code can call a failure.", "run_times": ["relaxations with a learned potential, and not DFT (69 atoms): 30 s on one shared H100.", "search for poses with the learned potential PET-MAD-S 1.6.0 and D3, 2 runs (69 atoms): 490 to 867 s each on 16 vCPUs (AMD EPYC, Intel Xeon).", "r²SCAN+rVV10 first steps from several poses in the DFT code, 4 runs (69 atoms): 587 to 1,163 s each on 8 vCPUs (AMD EPYC, Intel Xeon).", "r²SCAN+rVV10 relaxation, 4 runs (69 atoms): 52 to 201 s each on 8 vCPUs (AMD EPYC, Intel Xeon).", "r²SCAN+rVV10 single point, 2 runs (69 atoms): 759 to 780 s each on 8 vCPUs (Intel Xeon).", "rev-vdW-DF2 and RPBE single points (69 atoms): 112 s on 8 vCPUs (Intel Xeon).", "HSE06 single point (69 atoms): 1,653 s on 8 vCPUs (Intel Xeon).", "run in the DFT code that needed more memory: 1,535 s on 8 vCPUs (Intel Xeon).", "ωB97M-V single point (69 atoms): 3,524 s on 16 vCPUs (Intel Xeon)."]}